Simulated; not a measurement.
{"material": "amorphous Sn₇₉Ga₂₁ oxide", "nominal_atomic_percent": {"Ga": 7.25, "O": 65.46, "Sn": 27.29}, "how_its_cells_were_made": "The learned potential PET-MAD-S 1.6 cooled 6 melts of about 100 atoms (starting temperature 3200 to 3500 K) at 71 to 78 K/ps, with its pressure corrected to DFT's, to 45% of their starting temperature, and then to 300 K in a few ps. VASP, in r²SCAN+rVV10 without spin, then relaxed each glass's atoms and volume at 0 K. Springs kept the hot anions from pairing. So fast a quench leaves more disorder than a real glass has, and the composition may really crystallise or unmix.", "cell": "Number 3 of 6. One cell's values scatter about the glass's.", "atoms_in_the_cell": {"Ga": 8, "O": 66, "Sn": 27}, "structure": {"method": "A learned potential's quench, last relaxed in r²SCAN+rVV10 by our DFT code.", "cubic_cell_side_angstrom": 10.73, "positions_angstrom": {"Ga": [[9.83, 8.06, 5.6], [0.51, 8.21, 8.0], [9.4, 0.79, 8.99], [1.32, 9.77, 10.31], [7.4, 1.6, 2.63], [8.53, 10.33, 0.67], [7.11, 10.65, 6.25], [4.0, 1.78, 4.32]], "O": [[10.32, 2.8, 9.23], [5.26, 3.3, 4.44], [4.24, 10.49, 8.0], [4.06, 3.61, 0.61], [5.88, 6.33, 4.36], [5.38, 0.92, 10.04], [6.77, 9.19, 7.33], [8.22, 7.29, 10.56], [8.93, 0.33, 7.14], [9.73, 9.19, 1.56], [9.14, 2.74, 6.0], [6.24, 9.43, 4.98], [9.73, 9.78, 4.63], [10.58, 6.36, 5.11], [4.63, 9.92, 1.28], [8.16, 7.43, 4.95], [1.13, 6.44, 8.07], [2.05, 4.61, 2.25], [6.82, 7.92, 2.32], [1.47, 6.85, 1.25], [6.01, 5.61, 9.92], [3.2, 8.29, 6.9], [3.55, 6.26, 9.6], [9.09, 4.98, 7.64], [7.75, 1.22, 4.51], [5.61, 3.38, 8.92], [1.2, 8.08, 3.46], [6.37, 4.36, 6.56], [6.08, 2.34, 1.53], [0.16, 8.28, 9.94], [0.97, 1.19, 6.47], [8.5, 9.93, 9.61], [2.72, 2.1, 8.37], [2.75, 6.16, 4.56], [2.85, 0.86, 10.69], [7.85, 3.82, 10.05], [4.82, 6.52, 6.59], [1.77, 4.18, 9.81], [3.78, 1.53, 6.23], [9.46, 8.12, 7.49], [9.66, 6.4, 2.48], [5.25, 0.77, 3.36], [7.36, 10.57, 2.05], [2.99, 1.67, 2.66], [2.65, 10.21, 4.92], [0.28, 0.52, 9.96], [10.13, 5.22, 10.63], [3.98, 8.5, 3.4], [2.95, 8.77, 10.34], [0.65, 4.08, 6.9], [6.4, 1.52, 6.82], [8.12, 4.59, 4.5], [1.47, 9.76, 8.37], [6.02, 8.47, 9.94], [4.23, 6.71, 1.3], [0.54, 2.58, 1.1], [6.82, 5.32, 1.68], [7.13, 6.73, 7.74], [0.84, 8.55, 6.11], [8.66, 2.88, 2.27], [3.39, 4.52, 6.83], [0.14, 4.11, 3.92], [1.62, 9.84, 1.55], [8.66, 1.33, 10.7], [2.54, 3.09, 4.62], [0.2, 1.11, 3.61]], "Sn": [[2.51, 10.47, 6.87], [7.87, 8.27, 8.77], [2.18, 2.89, 6.57], [4.84, 1.74, 8.16], [7.68, 6.19, 3.33], [4.57, 9.81, 9.87], [6.04, 3.88, 0.25], [4.52, 5.07, 5.19], [9.94, 0.96, 5.47], [5.77, 9.56, 3.03], [3.0, 8.32, 1.63], [1.33, 2.79, 2.95], [0.08, 4.79, 8.75], [7.11, 4.82, 8.35], [2.86, 5.28, 0.46], [6.21, 6.99, 0.61], [6.42, 7.6, 6.0], [4.34, 1.36, 1.23], [1.49, 2.16, 10.03], [3.16, 6.39, 7.75], [10.08, 7.16, 0.65], [2.6, 8.19, 4.96], [0.9, 5.96, 3.34], [7.12, 2.96, 5.41], [9.39, 3.18, 0.46], [0.24, 9.86, 3.0], [9.83, 4.6, 5.66]]}}, "density": {"method": "The volume that VASP's r²SCAN+rVV10 gave after the learned potential's quench.", "known_error": "It was 4% from the measured density (root mean square) in 45 oxide glasses and dense films.", "g_per_cm3": 6.48}, "thermal_conductivity": {"method": "Calculated by the harmonic theory of Allen and Feldman, in r²SCAN+rVV10 without spin, by our plane-wave PAW DFT code. That relaxed the cell's atoms again at its volume, to 0.003 eV/Å, and found its force constants by perturbation theory, at 500 eV and Γ. They were interpolated to 4×4×4 wavevectors, with the long-ranged forces of the Born charges. A mode's diffusivity sums its couplings to the others by the heat flux, and we gave that sum's delta function a Gaussian's standard deviation of 1.1 meV, which is four spacings of the lower half of the modes. The modes have Bose–Einstein statistics, and the structure is frozen at every temperature. Anharmonicity, the long free paths of sound waves, any electrons' heat and a film's interfaces are left out.", "known_error": "It usually reads low, and it failed its check on films. For about 55 bulk oxide glasses at room temperature, it gave a median 0.8 of the measured value, and 0.65 to 1.1 for eight in ten. About a quarter of those were measured as diffusivities, which we multiplied by our own heat capacities. For 19 oxide and nitride films the median was 0.8 too, but that range was 0.5 to 1.6, and it predicted the changes between one laboratory's films no better than assuming none. In–Zn and In–Ga–Zn oxides read 0.45 to 0.75, and no oxide of Hf or Zr could be checked. Other temperatures are nearly unchecked, and the cold values can be much lower still, as Si₃N₄'s was at 100 K.", "cautions": ["Some of these results are doubtful; see the notes after them."], "at_300_k_w_per_m_k": 0.915, "along_x_y_and_z_at_300_k_w_per_m_k": [0.902, 0.895, 0.947], "by_temperature_w_per_m_k": {"100 K": 0.479, "150 K": 0.65, "200 K": 0.77, "250 K": 0.855, "300 K": 0.915, "400 K": 0.989, "500 K": 1.03, "600 K": 1.05}, "notes_on_the_results": {"cautions": ["In this cell, some interpolated modes away from Γ are imaginary, and are left out."]}}, "dielectric_response": {"method": "Perturbation theory in r²SCAN+rVV10 by our DFT code, on a shifted 2×2×2 mesh, with the ions' part from the harmonic modes at Γ. One soft mode can dominate that part in a cell.", "known_error": "These weren't themselves checked against measurements. In 356 oxide cells both constants were a median 2% above those of a method in VASP, whose static constant erred by about 25% against measured oxides. That one was 1.6 to 1.8 times too high for five of nine films with much La or Zr, and only 0.4 to 0.6 of the four highest measured constants, those of Nb₂O₅, SrTa₂O₆, LaLuO₃ and a bismuth borate.", "electronic_dielectric_constant": 4.29, "static_dielectric_constant": 16.4, "mean_born_charges_e": {"Ga": 3.17, "O": -2.09, "Sn": 4.17}}, "run_times": ["r²SCAN+rVV10 relaxation, perturbation theory with a field and Allen–Feldman sums in our DFT code (101 atoms): 748 s on 16 vCPUs (AMD EPYC)."]}